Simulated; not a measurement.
{"step": "CH3CH* → CH3C* + H*", "face": "Rh(100)", "about": "Part of a network of reactions for the thermal atomic layer deposition of Rh on itself. The slab was cut from the crystal at rev-vdW-DF2's lattice (a = 3.811 Å), and is 7.6 Å thick, with its lowest 60% of atoms held. In rev-vdW-DF2 its surface energy is 14% above that of the lowest face that was tried, (111). In rev-vdW-DF2's tests of this slab with Cl, CO and an adatom, a finer k-mesh than the energies' moved an energy of adsorption by up to 0.01 eV (0.6%), a wider cell (where the site was the same) by 0.007 eV (0.4%), and more held layers by 0.02 eV (1.1%), where the percentages are of those energies' mean size.", "method": "Plane-wave PAW DFT in our DFT code. rev-vdW-DF2 made the structures and vibrations, from starts that learned potentials proposed, and r²SCAN+rVV10, optB88-vdW and RPBE are single points on those structures. optB88-vdW is close kin to rev-vdW-DF2, so their agreement shows little, and RPBE has no dispersion, so it binds large fragments too weakly. A star marks what is adsorbed. Each fragment is alone in its cell on a clean face, where a film that grows is crowded and rough. Energies are electronic, with no zero-point energy unless they say so. The slab is Rh80, with its lowest 48 atoms held, in a cell of 1.16 nm² by 25 Å, with a dipole correction. Its k-mesh is 2×2 shifted for structures and 3×3 for energies, which are extrapolated from a Gaussian smearing of 0.2 eV. Each energy had a search for lower electronic states. rev-vdW-DF2's also tested for a magnet, and the other methods have spin only where it found one. Wavenumbers are with the slab held still, so by the reduced mass the stretch of a bond to one of its atoms is too low, by up to about half where that atom is much the lighter. Reactants and products are each at their lowest found, and apart, from runs that aren't among those timed here. Atoms count as bonded within 1.22 times the sum of their covalent radii plus 0.1 Å, and hollows of different stacking aren't told apart.", "search": "The learned potential PET-MAD began 18 scans and 40 guesses with the bonds half made, and refined the lowest, which it also tried at 24 other places. Another learned potential climbed from 32 copies of the lowest tops. DFT tried 2 of the lowest paths, and a lower one may exist. Moves between sites and conformers are taken to be faster than the step. One calculator jumped between all these structures, which is the likely cause of any warning on its trajectory's energy.", "known_errors": ["Against 15 barriers of small molecules on Ru, Rh, Ir and NiAl, derived from measurements (three are those of functionals that match molecular beams, one of them RPBE), the mean absolute error was 0.41 eV (46% of the mean size) in rev-vdW-DF2, 0.50 (55%) in r²SCAN+rVV10, 0.35 (39%) in optB88-vdW and 0.16 (18%) in RPBE. On average rev-vdW-DF2 put the 7 from the gas 0.56 eV (77%) too low, the 5 splittings on the surface 0.29 eV (31%) too low and the 3 recombinations 0.28 eV (22%) too high. In rev-vdW-DF2, 29 differences between them of over 0.2 eV (0.87 on average) were 58% off, and 86% had the right sign. So rev-vdW-DF2 missed our pass mark (0.2 eV and 25%, with differences under 50% off and 85% right in sign). RPBE met it. Trends between faces are barely tested. No measured case had a halogen, a precursor or a large ligand, or was on Mo or a silicide.", "A random 162 steps were searched again on PET-MAD alone, about three times as hard and from another seed. In rev-vdW-DF2 its top was over 0.1 eV lower (about 14% of a typical barrier) in 24, and that much higher in 11. Only 10 of the lower ones were converged saddles that lead to the products, and those were at most 0.5 eV lower.", "As a test of the program alone, VASP made r²SCAN+rVV10 single points on the same structures for 1099 steps of smaller fragments without spin. Its barriers differed from our DFT code's by a mean 0.004 eV (0.6% of their mean size), and by at most 0.03."], "outcome": "The top is a saddle that was converged on DFT's forces, with a negative curvature along its mode. DFT relaxations from its two sides gave the structures before and after it. Those could stop at 0.05 eV/Å, so either may be a shelf and no true minimum.", "top_above_the_reactants_eV": {"rev-vdW-DF2": 0.03, "r²SCAN+rVV10": 0.03, "optB88-vdW": 0.08, "RPBE": 0.07, "range": "0.05 eV, of values near zero (0.05 eV without RPBE)"}, "reaction_energy_eV": {"rev-vdW-DF2": -0.81, "r²SCAN+rVV10": -0.86, "optB88-vdW": -0.78, "RPBE": -0.74, "range": "0.12 eV, 15% of their mean size (0.08 eV without RPBE)", "signs": "agree"}, "rates": {"about": "By transition-state theory, at kT/h over the highest in free energy of the top and the two sides, with no tunnelling, diffusion or count of equivalent paths. Where two fragments meet, a constant is per site, and is to be multiplied by both coverages. The adsorbate's atoms vibrate harmonically on a rigid slab, with imaginary modes and those under 50 cm⁻¹ raised to that, which understates the entropy of what is loosely bound.", "°C": [200, 300, 400], "forward": {"rev-vdW-DF2_zero_point_change_to_the_top_eV": -0.08, "rev-vdW-DF2_prefactor_over_the_top_at_300_°C_per_s": "5.5e+12", "log10_rate_constant_per_s": {"rev-vdW-DF2": [13.0, 13.1, 13.1], "r²SCAN+rVV10": [13.0, 13.1, 13.1], "optB88-vdW": [12.7, 12.7, 12.8], "RPBE": [12.7, 12.8, 12.8], "range": [0.3, 0.4, 0.3], "range_without_RPBE": [0.3, 0.4, 0.3]}}, "backward": {"rev-vdW-DF2_zero_point_change_to_the_top_eV": 0.0, "rev-vdW-DF2_prefactor_over_the_top_at_300_°C_per_s": "2.0e+12", "log10_rate_constant_per_s": {"rev-vdW-DF2": [3.2, 4.9, 6.0], "r²SCAN+rVV10": [2.7, 4.4, 5.7], "optB88-vdW": [3.2, 4.8, 5.9], "RPBE": [3.7, 5.2, 6.2], "range": [1.0, 0.8, 0.5], "range_without_RPBE": [0.5, 0.5, 0.3]}}}, "in_rev-vdW-DF2": {"apart": {"CH3CH*": "C to 4 Rh; H to 2 Rh", "CH3C*": "C to 4 Rh", "H*": "H to 2 Rh"}, "along_the_path": {"before": {"eV_against_the_top_on_the_structures_mesh": -0.03, "parting_C1–H2_Å": 1.23, "bonded": "C to 4 Rh; H to 2 Rh"}, "top": {"eV_against_the_top_on_the_structures_mesh": 0.0, "parting_C1–H2_Å": 1.43, "bonded": "C to 4 Rh; H to 2 Rh"}, "after": {"eV_against_the_top_on_the_structures_mesh": -0.84, "parting_C1–H2_Å": 3.87, "bonded": "C to 4 Rh; H to 2 Rh"}}, "at_the_top": {"bonds_to_the_slab_Å": {"C1–Rh(s)": [2.07, 2.07, 2.32, 2.32], "H2–Rh(s)": [1.8, 1.8]}, "own_bonds_Å": {"C1–C3": 1.52, "C3–H4": 1.1, "C3–H5": 1.1, "C3–H6": 1.1}, "bader_charge_e": -0.28, "bader_charges_e": {"C1": -0.36, "H2": -0.03, "C3": 0.03, "H4": 0.03, "H5": 0.03, "H6": 0.03}, "work_function_eV": {"clean": 5.37, "with_it": 5.01}, "d_band_centre_of_the_bonded_atoms_when_clean_eV": -1.69, "largest_move_of_a_slab_atom_Å": 0.07, "wavenumbers_cm-1": "434i 125 140 200 259 351 464 882 958 960 1003 1332 1357 1405 1408 2916 2981 2996", "structure_Å": "C1 0.00 0.00 1.16; H2 -1.43 0.00 1.23; C3 0.23 0.00 2.67; H4 1.31 0.03 2.88; H5 -0.24 0.88 3.14; H6 -0.20 -0.90 3.13; Rh(s) -1.52 -1.36 0.05; Rh(s) -1.52 1.36 0.05; Rh(s) 1.15 -1.33 0.06; Rh(s) 1.15 1.33 0.06"}}, "run_times": ["a search for a fragment's poses with the learned potential PET-MAD (86 atoms): 167 s on 16 vCPUs (AMD EPYC).", "a search for a step's saddles with the learned potential PET-MAD (86 atoms): 614 s on 16 vCPUs (AMD EPYC).", "rev-vdW-DF2 search for a saddle and its ends in our DFT code, with the learned potential PET-MAD choosing the steps (86 atoms): 1,188 s on 16 vCPUs (Intel Xeon).", "rev-vdW-DF2 relaxation of a slab in our DFT code (80 atoms): 67 s on 16 vCPUs (Intel Xeon).", "rev-vdW-DF2 single point on a slab in our DFT code, with a search for lower electronic states, 3 runs (80 to 86 atoms): 36 to 911 s each on 16 vCPUs (AMD EPYC, Intel Xeon).", "r²SCAN+rVV10 single point on a slab in our DFT code, with a search for lower electronic states, 2 runs (80 to 86 atoms): 157 to 231 s each on 16 vCPUs (AMD EPYC).", "optB88-vdW single point on a slab in our DFT code, with a search for lower electronic states, 2 runs (80 to 86 atoms): 88 to 129 s each on 16 vCPUs (AMD EPYC, Intel Xeon).", "RPBE single point on a slab in our DFT code, with a search for lower electronic states, 2 runs (80 to 86 atoms): 99 to 153 s each on 16 vCPUs (Intel Xeon).", "searches for saddles and their ends with a learned potential, and not DFT (86 atoms): 6 s on one shared H100.", "rev-vdW-DF2 force constants of an adsorbate by finite differences in our DFT code (86 atoms): 819 s on 16 vCPUs (AMD EPYC)."]}